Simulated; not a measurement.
{"formula": "KCl", "space_group": "Fm-3m", "property": "the elastic constants, and the bulk, shear and Young's moduli, in a hybrid", "method": {"name": "small strains in a hybrid, starting from the crystal as relaxed in PBE0", "program": "dft", "run_in": "PBE0", "as_run": ["The DFT code strained the relaxed crystal in PBE0. Its stresses are corrected for a coarse k-mesh by runs of r²SCAN."], "in_general": "The crystal is strained slightly along each independent direction, in the hybrid that relaxed it and its own magnetic order. Each cell's atoms are relaxed on a coarse k-mesh, and r²SCAN's change of stress on a fine one corrects for that, except in a magnetic or correlated insulator, or where a strain nearly closes r²SCAN's gap. The moduli are Hill's means at 0 K. The DFT code relaxes the crystal and each strained cell's atoms, and gives the stresses. Our own scripts combine them and fit the constants."}, "notes": ["The DFT code strained the relaxed crystal in PBE0. Its stresses are corrected for a coarse k-mesh by runs of r²SCAN."], "values": {"bulk_modulus_in_GPa": 17, "shear_modulus_in_GPa": 10, "Young's_modulus_in_GPa": 25}, "structure": {"cell": {"a": 6.34}, "sites": [["K", "4a", 0, 0, 0], ["Cl", "4b", 0.5, 0.5, 0.5]], "relaxed_in": "PBE0", "starting_structure": "a measured one from the Crystallography Open Database"}, "notes_on_the_results": {"notes": ["Elastic constants in GPa (atoms relaxed under strains of about 1%): C₁₁ = 38.9, C₁₂ = 6.3, C₄₄ = 6.8.", "A polycrystal, by Hill's mean: bulk modulus 17.1 GPa, shear modulus 9.7 GPa, Young's modulus 24.6 GPa, Poisson's ratio 0.26.", "Held at the hybrid's lattice and not its own, and with its atoms relaxed, r²SCAN gives a bulk modulus of 17.1 GPa and a shear modulus of 10.0 GPa."]}, "run_times": {"this_calculation": ["r²SCAN relaxation in a fixed cell for the elastic constants, 3 runs (2 atoms, 7×7×7 k-mesh, 1 step): 2 to 6 s each on 4 vCPUs, summing to 14 s.", "PBE0 relaxation in a fixed cell for the elastic constants, 2 runs (2 atoms, 4×4×4 k-mesh, 1 step): 6 s each on 16 vCPUs (AMD EPYC).", "r²SCAN single point for the elastic constants, 4 runs (2 atoms): from 1 s (4×4×4 k-mesh) to 3 s (7×7×7 k-mesh) on 4 vCPUs, summing to 8 s.", "Together these used 4.7 vCPU-minutes."]}}